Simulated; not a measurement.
{"title": "CHF₃ breaking its C–F bond, on bare Si₀.₅Ge₀.₅(100), with buckled dimers (p(2×2))", "sort": "an etchant's dissociation", "process": "chemical etching, by neutral molecules or atoms in a vacuum, with no ions, light or solvent", "equation": "the surface + CHF₃(g) → CHF₂ (on 1 Ge) + F (on 1 Si)", "notation": "A star marks an atom that is bound to the rest of the solid, a dot a dangling bond, and (g) one molecule or atom in the gas.", "surface": "bare Si₀.₅Ge₀.₅(100), with buckled dimers (p(2×2)).", "molecules": ["CHF₃, trifluoromethane"], "series": [{"series": "A molecule breaks one of its bonds on a bare surface (the surface: bare Si₀.₅Ge₀.₅(100), with buckled dimers (p(2×2)))", "what_changes": "the etchant", "here": "CHF₃"}, {"series": "A molecule breaks one of its bonds on a bare surface (the etchant: CHF₃)", "what_changes": "the surface and its site", "here": "bare Si₀.₅Ge₀.₅(100), with buckled dimers (p(2×2))"}], "method": {"slab": "The slab was cut from the bulk crystal, with 7 atomic layers and an H-capped back. The lowest 2 layers and their H are held. For this record DFT relaxed all but the 32 held atoms of the slab's 72 (Ge₂₈Si₂₈H₁₆), in a periodic cell of 11.07 by 11.07 Å at 90° (1.22 nm²) that is 27.5 Å high. The cell's sides and the held atoms' places were set beforehand, with our DFT code, another plane-wave PAW code.", "dft": "Plane-wave PAW DFT in VASP 6.6.1, with a cutoff of 500 eV, a 2×2 mesh of k-points shifted from Γ by 0.5 and 0.5 of a step, Gaussian smearing of 0.01 eV and a dipole correction. Each gas is one molecule in a box, at the same cutoff. The PAW datasets are VASP's C_GW_new, F_GW_new, Ge_GW, Ge_d, H_GW and Si, whose projectors are applied in real space on slabs. Of an element's two, the one with the d shell as valence is for its atoms in the bonds that the search named, those that leave, those bound to N, O or F before the step, and a gas's. Structures were converged on r²SCAN+rVV10's own forces, to 0.03 eV/Å unless a doubt says otherwise, by our optimiser, in which a learned potential only chooses the next point. Each energy is then a single point from a fresh start, with its total moment held at a whole number. Where a closed shell on a slab had orbitals that polarise easily, or a narrow gap, a start with opposed moments was tried too, and a triplet if that won, if the gap was narrow or, in r²SCAN+rVV10, if one atom had filled and empty levels close together. A molecule with a small gap was tried at other total moments. Other methods began from r²SCAN+rVV10's moments, and on a slab kept an open shell's total. The lowest state is given, and that search can miss a lower one. The values in HSE06-D3(BJ), rev-vdW-DF2 and RPBE are such single points on r²SCAN+rVV10's structures, and not those methods' own minima or saddles. RPBE has no dispersion term, so can put a state that dispersion binds, as it does a large adsorbed molecule, far too high. Short launches in RPBE start each run, seed its spins, and print the charges of r²SCAN+rVV10's orbitals, which they then hold still. Their energies and forces, of which VASP can warn, aren't used. HSE06's exact exchange is on VASP's coarser grid (PRECFOCK = Fast), which by an estimate puts about 1% of such cases off by 0.02 to 0.05 eV, or over 10% of a small value.", "search": "Paths were searched with the potential PET-MAD (PET-MAD-S 1.6, learned from r²SCAN without spin), with D3(BJ) added. From 16 choices of reacting atoms it relaxed 103 poses with the bonds half made, tried to climb from 16 of them to saddles, and drove the bonds from 10 other starts, and found 19 paths, repeats included. The choices were of these sorts: with only F drawn to Ge; with only F drawn to Si; with F drawn to Si and C to Ge; with F drawn to Ge and C to Si; with F drawn to Ge and C to Ge. 7 of the lowest paths were then tried in DFT. The record gives one that runs downhill from the gas if there is one, and otherwise the lowest, preferring those without side reactions. Each saddle has a negative curvature in DFT, and was followed down on both sides. A lower path, or another reaction altogether, may exist. Any barrier between the gas and the path's start wasn't searched for in DFT. Beside those counts, a second search from 40 new starts, with another learned potential, offered DFT two further paths. The path that is given came from it. The lowest product was sought from poses of the whole gas, and then by 211 relaxations in another learned potential, with the fragments set down at random sites or as in like cases' products. DFT relaxed 4 of the forms that those searches gave. The times that are listed leave out those searches' runs on the potentials.", "zero_point_terms": "They are harmonic, from the vibrations of 9 atoms at and around the reacting bonds, with all the others held. DFT's are from central differences of 0.03 Å, which soften the turning of an X–H, so that a free H₂'s or HF's reads up to about 200i cm⁻¹. "}, "known_errors": ["This sort of step hasn't been checked against measurements. Where 17 saddles from the same search were set against experiments, mostly for small molecules on silicon and metals, r²SCAN+rVV10's energy from the gas was off by 0.38 eV on average (70% of their mean size), and too low in 16. These checks, and any counts of repeated searches, are from calculations in our DFT code, another code. The quickest 26 of 28 steps that were searched afresh in both codes had the same sort of outcome, though in one a search found only a part of the path. Their r²SCAN+rVV10 barriers and other energies differed by a mean 0.018 eV (under 2%), and by at most 0.05 eV but for two reaction energies (0.13 and 0.28 eV), whose searches probably found different products. The other 2 weren't compared.", "In a random 44 steps with a whole barrier, a harder search from another seed moved that by a mean 0.04 eV (3%), and lowered no highest saddle by over 0.05 eV, but in two it found only a barrier 0.3 or 0.5 eV (5 or 48%) higher. Of eight with a partial or stray path, it lowered one by 1.05 eV (75% of those barriers' mean). Of 11 with no barrier, it gave a saddle in one. ", "Energies are electronic ones, extrapolated to no smearing, with no zero-point, thermal or entropy terms and no spin–orbit coupling. They hold for this slab and coverage, and the slab's size wasn't varied for this case.", "The usual search tries only some starts, at nearby pairs of sites, so for a dissociation it can miss a much easier route, such as an attack from another side or by a farther atom."], "doubts": ["The alloy is one random arrangement, with each layer half Ge and every dimer Si–Ge, whereas Ge gathers at a real face."], "reacting_bonds": {"mechanism_searched": "One C–F bond parts. The halves were drawn towards open atoms of the surface, but are free to end anywhere, or to part further.", "site_and_mechanism": "with only F drawn to Si", "bonds_to_break": ["F75–C73"], "pairs_that_the_search_drew_together": ["Si55–F75"]}, "outcome": "One saddle was found on the path. The lowest product found with no other bond of the gas parted is another form of CHF₂ (on 1 Ge) + F (on 1 Si).", "values": [{"quantity": "barrier", "definition": "The energy of the saddle less that of the path's start.", "eV": {"r²SCAN+rVV10": 0.53, "HSE06-D3(BJ)": 0.8, "rev-vdW-DF2": 0.63, "RPBE": 0.87}, "agreement": "The slab's 3 methods with dispersion span 0.27 eV, or 51% of r²SCAN+rVV10's value.", "zero_point_term_to_add_eV": {"r²SCAN+rVV10": -0.04}}, {"quantity": "saddle's energy from the gas", "definition": "The energy of the saddle less that of the reactants apart. It's negative where the saddle lies below the gas's level.", "eV": {"r²SCAN+rVV10": 0.27, "HSE06-D3(BJ)": 0.58, "rev-vdW-DF2": 0.41, "RPBE": 1.02}, "agreement": "The slab's 3 methods with dispersion agree on the sign, and span 0.31 eV, or 115% of r²SCAN+rVV10's value. RPBE, without dispersion, has the same sign as r²SCAN+rVV10.", "zero_point_term_to_add_eV": {"r²SCAN+rVV10": -0.03}}, {"quantity": "reverse barrier", "definition": "The energy of the saddle less that of the path's end.", "eV": {"r²SCAN+rVV10": 2.48, "HSE06-D3(BJ)": 2.6, "rev-vdW-DF2": 2.32, "RPBE": 2.54}, "agreement": "The slab's 3 methods with dispersion span 0.28 eV, or 11% of r²SCAN+rVV10's value.", "zero_point_term_to_add_eV": {"r²SCAN+rVV10": -0.02}}, {"quantity": "largest rise", "definition": "Each method's own largest rise from one state to a later one, between the reactants and the products, among the states that it calculated. In r²SCAN+rVV10 it's from the path's start to the saddle.", "eV": {"r²SCAN+rVV10": 0.53, "HSE06-D3(BJ)": 0.8, "rev-vdW-DF2": 0.63, "RPBE": 1.02}, "agreement": "The slab's 3 methods with dispersion span 0.27 eV, or 51% of r²SCAN+rVV10's value.", "zero_point_term_to_add_eV": {"r²SCAN+rVV10": -0.04}}, {"quantity": "adsorption energy", "definition": "The energy of the path's start less that of the reactants apart. It's negative where the gas binds, before it reacts. Only places near the reacting sites were searched.", "eV": {"r²SCAN+rVV10": -0.26, "HSE06-D3(BJ)": -0.22, "rev-vdW-DF2": -0.21, "RPBE": 0.15}, "agreement": "The slab's 3 methods with dispersion agree on the sign, and span 0.05 eV, or 19% of r²SCAN+rVV10's value. RPBE, without dispersion, has the opposite sign to r²SCAN+rVV10.", "zero_point_term_to_add_eV": {"r²SCAN+rVV10": 0.01}}, {"quantity": "reaction energy", "definition": "The energy of the path's end less that of the reactants apart. It's negative where the step releases energy. The product is the minimum in which this path ends, and may not be the lowest.", "eV": {"r²SCAN+rVV10": -2.2, "HSE06-D3(BJ)": -2.02, "rev-vdW-DF2": -1.91, "RPBE": -1.52}, "agreement": "The slab's 3 methods with dispersion agree on the sign, and span 0.29 eV, or 13% of r²SCAN+rVV10's value. RPBE, without dispersion, has the same sign as r²SCAN+rVV10.", "zero_point_term_to_add_eV": {"r²SCAN+rVV10": -0.01}}, {"quantity": "reaction energy to the lowest product found", "definition": "The energy of the same bond's splitting, to the lowest product of a separate search over sites and conformers, which a learned potential proposed and DFT relaxed. No path to that product was calculated. This case's series take this value. In it C73 is bonded to H74, F77, F76 and Ge50; F75 is bonded to Si53.", "eV": {"r²SCAN+rVV10": -2.55, "HSE06-D3(BJ)": -2.39, "rev-vdW-DF2": -2.23, "RPBE": -1.83}, "agreement": "The slab's 3 methods with dispersion agree on the sign, and span 0.32 eV, or 13% of r²SCAN+rVV10's value. RPBE, without dispersion, has the same sign as r²SCAN+rVV10."}], "rate_constants": {"about": "log₁₀ of rates in s⁻¹ over one saddle at one site, by harmonic transition-state theory. Each takes its method's energies, and r²SCAN+rVV10's quantum vibrations of the atoms that the zero-point terms cover, with those under 50 cm⁻¹ raised to that. The spread is that of the methods with dispersion. It isn't the whole error, since tunnelling, other paths, anharmonic motion and the other atoms' entropy are left out. None is given where a barrier is too low for the theory, or from a molecule that the method binds by under 3kT. They haven't been checked against measurements, and aren't rates of growth or etching.", "tables": [{"of": "From the gas over the saddle. It's for a free site and an ideal gas at 1 Torr, and holds while adsorbed molecules mostly desorb again. None is given where they would mostly fill the site.", "rates": [{"celsius": 25, "log10_per_second": {"r²SCAN+rVV10": -3.2, "HSE06-D3(BJ)": -8.4, "rev-vdW-DF2": -5.6, "RPBE": -15.9}, "spread_in_decades": 5.2}, {"celsius": 250, "log10_per_second": {"r²SCAN+rVV10": -1.1, "HSE06-D3(BJ)": -4.0, "rev-vdW-DF2": -2.4, "RPBE": -8.3}, "spread_in_decades": 2.9}, {"celsius": 600, "log10_per_second": {"r²SCAN+rVV10": 0.3, "HSE06-D3(BJ)": -1.4, "rev-vdW-DF2": -0.5, "RPBE": -4.0}, "spread_in_decades": 1.7}]}, {"of": "From the path's start over the saddle. The molecule can desorb instead, so this doesn't rank gases by how readily they react.", "rates": [{"celsius": 25, "log10_per_second": {"r²SCAN+rVV10": 3.3, "HSE06-D3(BJ)": -1.4, "rev-vdW-DF2": 1.6, "RPBE": null}, "spread_in_decades": 4.7}, {"celsius": 250, "log10_per_second": {"r²SCAN+rVV10": 6.8, "HSE06-D3(BJ)": 4.2, "rev-vdW-DF2": 5.9, "RPBE": null}, "spread_in_decades": 2.6}, {"celsius": 600, "log10_per_second": {"r²SCAN+rVV10": 8.8, "HSE06-D3(BJ)": null, "rev-vdW-DF2": null, "RPBE": null}}]}, {"of": "Backwards from the path's end over the saddle. ", "rates": [{"celsius": 25, "log10_per_second": {"r²SCAN+rVV10": -29.2, "HSE06-D3(BJ)": -31.3, "rev-vdW-DF2": -26.7, "RPBE": -30.3}, "spread_in_decades": 4.6}, {"celsius": 250, "log10_per_second": {"r²SCAN+rVV10": -11.2, "HSE06-D3(BJ)": -12.4, "rev-vdW-DF2": -9.8, "RPBE": -11.8}, "spread_in_decades": 2.6}, {"celsius": 600, "log10_per_second": {"r²SCAN+rVV10": -1.6, "HSE06-D3(BJ)": -2.3, "rev-vdW-DF2": -0.8, "RPBE": -2.0}, "spread_in_decades": 1.5}]}]}, "states": {"about": "All of these are r²SCAN+rVV10's, unless a key names another method. An atom's number is its place in the cell, and a bonded neighbour is any atom within about 1.3 times the sum of the covalent radii, which at a saddle can be a mere contact. Energies count from the surface before the step, with any arriving gas far away. An imaginary wavenumber is from DFT's curvature along a direction that the optimiser's model gave, so its size is roughly a lower limit. Stiff vibrations are the harmonic ones above 1300 cm⁻¹, of the atoms around the reacting bonds alone. A slab's gap and edges are those of the whole thin slab at its k-points, surface states and underside included, so they aren't the material's own. Those points omit Γ, so they can overstate even the slab's gap, and serve only to compare states. Where a molecule has no bound empty level, its LUMO is a state of its box. The dipole is the whole cell's, and is positive where its positive end is on top. Bader's charges are left out where their basins were doubtful, and on a slab with covalent bonds between like atoms, where their signs can mislead. Hirshfeld's are on another scale, and are usually several times smaller. ", "in_order": [{"state": "the surface before the step", "is": "a minimum", "bonded_neighbours_Å": {"Si55": "Si47 2.32, Si48 2.33, Ge54 2.46"}, "hirshfeld_charges_e": {"Si55": 0.09}, "gap_eV": {"r²SCAN+rVV10": 0.57, "HSE06-D3(BJ)": 0.92}, "band_edges_from_the_vacuum_eV": {"r²SCAN+rVV10": {"highest_filled": -5.29, "lowest_empty": -4.72}, "HSE06-D3(BJ)": {"highest_filled": -5.43, "lowest_empty": -4.51}}, "dipole_e_Å": -0.2}, {"state": "the arriving gas", "is": "a molecule of CHF₃", "lengths_Å": {"F75–C73": 1.34}, "stiff_vibrations_per_cm": [1368, 1372, 3106], "bonded_neighbours_Å": {"C73": "H74 1.09, F75 1.34, F77 1.34, F76 1.34", "F75": "C73 1.34"}, "hirshfeld_charges_e": {"C73": 0.25, "F75": -0.1}, "homo_lumo_gap_eV": {"r²SCAN+rVV10": 9.81, "HSE06-D3(BJ)": 10.62}}, {"state": "the path's start", "is": "a minimum", "energy_eV": -0.26, "lengths_Å": {"F75–C73": 1.35, "Si55–F75": 2.88}, "stiff_vibrations_per_cm": [1343, 1371, 3092], "bonded_neighbours_Å": {"Si55": "Si47 2.32, Si48 2.33, Ge54 2.46", "C73": "H74 1.09, F77 1.33, F76 1.34, F75 1.35", "F75": "C73 1.35"}, "hirshfeld_charges_e": {"Si55": 0.09, "C73": 0.24, "F75": -0.08}, "gap_eV": {"r²SCAN+rVV10": 0.59, "HSE06-D3(BJ)": 0.94}, "dipole_e_Å": -0.26}, {"state": "the saddle", "is": "a saddle", "energy_eV": 0.27, "lengths_Å": {"F75–C73": 1.84, "Si55–F75": 1.77}, "imaginary_wavenumber_per_cm": 412, "stiff_vibrations_per_cm": [1441, 3166], "bonded_neighbours_Å": {"Si55": "F75 1.77, Si47 2.36, Si48 2.36, Ge54 2.51", "C73": "H74 1.09, F77 1.28, F76 1.28", "F75": "Si55 1.77"}, "hirshfeld_charges_e": {"Si55": 0.1, "C73": 0.29, "F75": -0.13}, "gap_eV": {"r²SCAN+rVV10": 0.62, "HSE06-D3(BJ)": 0.98}, "dipole_e_Å": 0.05}, {"state": "the path's end", "is": "a minimum", "energy_eV": -2.2, "lengths_Å": {"F75–C73": 4.3, "Si55–F75": 1.62}, "stiff_vibrations_per_cm": [1332, 3033], "bonded_neighbours_Å": {"Si55": "F75 1.62, Si47 2.36, Si48 2.37, Ge54 2.54", "C73": "H74 1.10, F76 1.37, F77 1.37, Ge52 2.01", "F75": "Si55 1.62"}, "hirshfeld_charges_e": {"Si55": 0.15, "C73": 0.09, "F75": -0.21}, "gap_eV": {"r²SCAN+rVV10": 0.52, "HSE06-D3(BJ)": 0.82}, "dipole_e_Å": -0.42, "other_bonds_since_the_reactants": "Ge52–C73 formed"}]}, "structures": {"about": "Positions in Å of the reacting groups and the atoms that hold them, with the vacuum along +z. The minima and saddles are r²SCAN+rVV10's. The slab is periodic in its plane, so two bonded atoms may be printed a cell apart.", "the path's start": "Si47 -1.41 9.51 13.99; Si48 1.49 12.40 13.85; Ge52 -3.18 14.42 15.54; Ge54 2.43 8.88 15.51; Si55 0.66 10.36 14.63; C73 -1.16 11.94 17.44; H74 -1.02 12.89 16.91; F75 -0.07 11.16 17.30; F76 -2.21 11.27 16.95; F77 -1.35 12.14 18.74", "the saddle": "Si47 -1.36 9.52 13.96; Si48 1.49 12.37 13.85; Ge52 -3.21 14.41 15.47; Ge54 2.39 8.87 15.55; Si55 0.57 10.49 14.93; C73 -1.27 12.34 16.70; H74 -1.26 12.64 15.66; F75 0.06 11.09 16.52; F76 -2.18 11.56 17.15; F77 -0.70 13.06 17.59", "the path's end": "Si47 -1.33 9.53 13.99; Si48 1.47 12.34 13.88; Ge52 -3.26 14.41 15.07; Ge54 2.36 8.87 15.56; Si55 0.51 10.54 15.08; C73 -2.93 14.19 17.04; H74 -2.16 13.45 17.29; F75 0.02 11.11 16.52; F76 -4.10 13.81 17.65; F77 -2.57 15.39 17.58"}, "run_times": ["search for the step's paths with the learned potential PET-MAD and D3(BJ) (77 atoms): 1,623 s on 16 vCPUs (AMD EPYC).", "starts for a second search with the learned potential PET-MAD and D3(BJ) (77 atoms): 250 s on 8 vCPUs (AMD EPYC).", "searches for saddles and their ends with a learned potential, and not DFT (77 atoms): 85 s on one shared H100.", "single points on a second search's paths with the learned potential PET-MAD and D3(BJ) (77 atoms): 53 s on 4 vCPUs (Intel Xeon).", "r²SCAN+rVV10 relaxation in VASP, with the learned potential PET-MAD choosing the steps, 8 runs (72 to 77 atoms): 357 to 1,899 s each on 32 vCPUs (AMD EPYC, Intel Xeon).", "r²SCAN+rVV10 single point in VASP, after a rough start in RPBE, 11 runs (72 to 77 atoms): 1,081 to 2,512 s each on 32 vCPUs (AMD EPYC, Intel Xeon).", "r²SCAN+rVV10 relaxation of a molecule in VASP, with the learned potential PET-MAD choosing the steps (5 atoms): 305 s on 8 vCPUs (AMD EPYC).", "r²SCAN+rVV10 single point of a molecule in VASP, after a rough start in RPBE (5 atoms): 122 s on 8 vCPUs (AMD EPYC).", "r²SCAN+rVV10 search for saddles and their ends in VASP, with the learned potential PET-MAD choosing the steps (77 atoms): 15,484 s on 32 vCPUs (Intel Xeon).", "rev-vdW-DF2 single point in VASP, after a rough start in RPBE, 5 runs (72 to 77 atoms): 742 to 1,426 s each on 16 vCPUs (AMD EPYC, Intel Xeon).", "RPBE single point in VASP, after a rough start in RPBE, 5 runs (72 to 77 atoms): 421 to 788 s each on 16 vCPUs (AMD EPYC).", "HSE06-D3(BJ) single point in VASP, after a rough start in RPBE, 5 runs (72 to 77 atoms): 691 to 2,409 s each on 32 vCPUs (AMD EPYC, Intel Xeon).", "rev-vdW-DF2 single point of a molecule in VASP, after a rough start in RPBE (5 atoms): 44 s on 8 vCPUs (Intel Xeon).", "RPBE single point of a molecule in VASP, after a rough start in RPBE (5 atoms): 19 s on 8 vCPUs (Intel Xeon).", "HSE06-D3(BJ) single point of a molecule in VASP, after a rough start in RPBE (5 atoms): 35 s on 8 vCPUs (Intel Xeon).", "r²SCAN+rVV10 force constants by finite differences in VASP, 4 runs (72 to 77 atoms): 2,568 to 7,107 s each on 32 vCPUs (AMD EPYC, Intel Xeon).", "r²SCAN+rVV10 force constants by finite differences in VASP (5 atoms): 660 s on 8 vCPUs (AMD EPYC)."]}